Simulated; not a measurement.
{"formula": "Sc3Ir3Ge2B", "space_group": "P-62m", "property": "relaxed structure and formation energy", "method": {"name": "r²SCAN", "program": "our DFT code", "known_error": "On alloys and other crystals with few anions or none in our tests, it missed measured formation enthalpies by 0.05 eV per atom and volumes by 1.5% on average. Its competing phases and elements may have used any of our builds. Put on one zero, their energies agreed within 0.13 meV per atom in nine of ten, but about one magnetic run in fifty ended in another state."}, "notes": ["A learned potential took the relaxation's first steps, and DFT finished it. No distortion of lower symmetry was looked for, except any that an order of spins or orbitals brings, so the crystal may be unstable against one.", "The values with spin–orbit coupling rest on a further run, with no atom moved. All the others leave it out. In our tests on six compounds, our DFT code and VASP differed by 0.01 eV per atom on average in the coupling's effect on the formation energy.", "The hull is built from a list of measured and predicted phases of these elements, in the same method. Most of those were relaxed by a learned potential and then loosely by DFT, which in a few left the potential's cell as it was.", "In our tests the cohesive energies of 22 transition metals missed by 0.4 eV per atom on average, and a compound carries its elements' errors in proportion.", "The states at the Fermi level are averaged over about 0.1 eV.", "Our list of phases has no other structure of this formula, so none was compared."], "values": {"formation_energy_eV_per_atom": -0.976, "energy_above_hull_meV_per_atom": 34, "cohesive_energy_eV_per_atom": 6.24, "band_gap_eV": 0.0, "states_at_fermi_level_per_eV_per_atom": 0.3, "unenhanced_sommerfeld_coefficient_mJ_per_K2_per_mol_of_atoms": 0.72, "density_g_per_cm3": 10.59, "volume_Å3_per_atom": 15.11, "magnetic_order": "none", "formation_energy_with_spin_orbit_eV_per_atom": -0.966, "band_gap_with_spin_orbit_eV": 0.0, "states_at_fermi_level_with_spin_orbit_per_eV_per_atom": 0.32, "dimensions_of_bonding": 3, "is_polar": false, "nearest_neighbours_Å": {"Ir–B": 2.36, "Sc–B": 2.6, "Ir–Ge": 2.62}, "neighbours": {"Sc": "1 B at 2.60 Å, 4 Ge at 2.71 Å, 6 Ir (4 at 2.87 and 2 at 3.07 Å) and 6 Sc (2 at 3.55 and 4 at 3.56 Å)", "Ir": "2 B at 2.36 Å (98° apart), 2 Ge at 2.62 Å, 2 Ir at 2.69 Å and 6 Sc (4 at 2.87 and 2 at 3.07 Å)", "Ge": "3 Ir at 2.62 Å and 6 Sc at 2.71 Å", "B": "6 Ir at 2.36 Å and 3 Sc at 2.60 Å [BIr₆Sc₃ tricapped trigonal prism]"}, "shortest_distances_of_other_pairs_Å": {"Ge–Ge": 3.55}, "lowest_mixture_of_other_formulas": [{"formula": "ScIrGe", "space_group": "Pnma", "share_of_atoms": 0.667, "formation_energy_eV_per_atom": -1.035, "structure_is_from": "the Materials Project"}, {"formula": "ScIrB2", "space_group": "Pnma", "share_of_atoms": 0.222, "formation_energy_eV_per_atom": -0.879, "structure_is_from": "our own calculations"}, {"formula": "ScIr", "space_group": "Pm-3m", "share_of_atoms": 0.111, "formation_energy_eV_per_atom": -1.122, "structure_is_from": "the Materials Project"}], "energy_above_that_mixture_meV_per_atom": 34}, "structure": {"cell": {"a": 6.654, "c": 3.546}, "sites": [["Sc", "3f", 0.3901, 0, 0], ["Ir", "3g", 0.767, 0, 0.5], ["Ge", "2d", "1/3", "2/3", 0.5], ["B", "1a", 0, 0, 0]], "relaxed_in": "r²SCAN", "before_relaxation": {"source": "a calculated one, made by putting other elements into a structure from the Materials Project or the Crystallography Open Database and relaxing it with the learned potential PET-OMat", "space_group": "P-62m", "cell": {"a": 6.717, "c": 3.541}, "sites": [["Sc", "3f", 0.3906, 0, 0], ["Ir", "3g", 0.7674, 0, 0.5], ["Ge", "2d", "1/3", "2/3", 0.5], ["B", "1a", 0, 0, 0]]}}, "notes_on_the_results": {"notes": ["The formation energy is relative to hcp Sc (ferromagnetic in r²SCAN, unlike the real metal; the moments lower that metal by about 40 meV per Sc atom), fcc Ir, diamond Ge and α-rhombohedral B.", "No lower state came from starting with parallel or opposed spins."]}, "run_times": {"relaxation_and_ground_state": ["The learned potential PET-MAD, first guess at the structure, which DFT may not use (9 atoms): 18 s on 4 vCPUs (AMD EPYC).", "Our DFT code, r²SCAN single point, 9 runs: from 10 s (9 atoms, 270 k-points, light settings) to 39 s (18 atoms, 135 k-points, spin-polarised, light settings) on 4 vCPUs (AMD EPYC), summing to 3.0 min.", "Our DFT code, r²SCAN single point, 3 runs (18 atoms, 180 k-points, spin-polarised, light settings): 21 to 26 s each on 16 vCPUs (AMD EPYC), summing to 72 s.", "Our DFT code, r²SCAN relaxation (9 atoms, 396 k-points, 5 steps): 25 s on 4 vCPUs (AMD EPYC).", "Our DFT code, r²SCAN relaxation (9 atoms, 896 k-points, 4 steps): 12 s on 16 vCPUs (AMD EPYC).", "Our DFT code, r²SCAN single point with band energies (9 atoms, 396 k-points, bands at 158 k-points): 33 s on 4 vCPUs (AMD EPYC).", "Our DFT code, r²SCAN single point with density of states (9 atoms, 200 k-points, 1,600-point k-mesh for the density of states): 23 s on 4 vCPUs (AMD EPYC).", "Our DFT code, r²SCAN+SOC single point with density of states (9 atoms, 200 k-points, 1,600-point k-mesh for the density of states): 21 s on 16 vCPUs (AMD EPYC).", "Together these used 47 vCPU-minutes."]}}